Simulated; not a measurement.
{"formula": "AgCoTe2", "space_group": "R-3m", "property": "band gap", "method": {"name": "HSE06, without phonons or spin–orbit coupling, but for the values that name the coupling", "program": "dft", "known_error": "In our tests HSE06 closed several narrow gaps, of up to 0.3 eV, and an optical one of 0.75 eV. A zero can also be false where the real crystal has a lower symmetry."}, "notes": ["The calculation keeps the crystal's symmetry, so it could miss a gap that needs orbitals or charges to order, or atoms to pair."], "structure": {"cell": {"a": 3.768, "c": 23.825}, "sites": [["Ag", "3a", 0, 0, 0], ["Co", "3b", 0, 0, 0.5], ["Te", "6c", 0, 0, 0.1116]], "relaxed_in": "r²SCAN+rVV10", "starting_structure": "a calculated one from the Alexandria database"}, "values": {"band_gap_eV": 0.0, "band_gap_with_spin_orbit_eV": 0.0}, "ground_state": {"method": "r²SCAN+rVV10", "program": "dft", "energy_above_hull_meV_per_atom": 134, "band_gap_eV": 0.0, "band_gap_with_spin_orbit_eV": 0.0, "magnetic_order": "none"}, "notes_on_the_results": {"notes": ["When HSE06 is made self-consistent with spin–orbit coupling, there is still no gap."]}, "run_times": {"this_property": ["HSE06 single point with band energies (4 atoms, 196 k-points, bands at 4 k-points): 42 s on 16 vCPUs (Intel Xeon).", "HSE06 single point (4 atoms, 196 k-points): 11 s on 16 vCPUs (Intel Xeon).", "r²SCAN+SOC single point with band energies (4 atoms, 338 k-points, with a search for the band edges over many further k-points): 14 s on 16 vCPUs (Intel Xeon).", "HSE06+SOC single point with band energies (4 atoms, 196 k-points, bands at 2 k-points): 2.5 min on 16 vCPUs (Intel Xeon).", "r²SCAN single point, 2 runs (4 atoms): 5 s (100 k-points) and 24 s (2,700 k-points) on 4 vCPUs (Intel Xeon).", "r²SCAN single point with band energies (4 atoms, 512 k-points, bands at 267 k-points): 15 s on 4 vCPUs (Intel Xeon).", "Together these used 61 vCPU-minutes."]}}